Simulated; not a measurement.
{"formula": "ZnAlAsSe", "space_group": "R3m", "property": "doping limits", "method": {"name": "r²SCAN supercells of the charged native defects, at one k-point, corrected for their size, and set against HSE06's band edges", "program": "VASP 6.6.1, with our DFT code for the band edges and the permittivity, and pydefect 0.10.1 for the correction", "known_error": "Where two crystals' limits differed by 0.75 eV or more, the one with the lower value had reached the higher measured carrier density in 26 of 26 p-type pairs, mostly against three oxides, and 36 of 47 n-type ones, and in wide gaps the limits can be too hopeful by 0.7 eV or more."}, "notes": ["A limit is the Fermi level at which the first of these native defects costs nothing, and says nothing of whether a dopant dissolves or is shallow.", "The remaining notes are on the crystal's structure and ground state.", "The gap in r²SCAN is typically 20 to 30% too narrow, by our tests."], "values": {"host_band_gap_eV": 2.42, "p_type_limit_above_valence_band_eV": 0.35, "n_type_limit_below_conduction_band_eV": 0.47, "growth_for_these_limits": "the best for each doping"}, "structure": {"cell": {"a": 4.011, "c": 19.629}, "sites": [["Zn", "3a", 0, 0, 0], ["Al", "3a", 0, 0, 0.496], ["As", "3a", 0, 0, 0.1234], ["Se", "3a", 0, 0, 0.6205]], "relaxed_in": "r²SCAN", "starting_structure": "a calculated one, made by putting other elements into a structure from the Materials Project or the Crystallography Open Database and relaxing it with the learned potential PET-OMat"}, "ground_state": {"method": "r²SCAN", "program": "our DFT code", "energy_above_hull_meV_per_atom": 1, "magnetic_order": "none"}, "notes_on_the_results": {"notes": ["The limits are from vacancies of Zn, Al, As and Se; interstitial Zn, Al, As and Se; the antisites Se on As, Se on Zn, Se on Al, As on Zn, As on Al, Zn on Se, Zn on As, Al on Se, Al on Zn, As on Se, Zn on Al and Al on As. Net charges are in brackets, with any spin. With its electrons paired, each is taken at its usual charges, or, if it has none, at growing charges of both signs, up to one that is too great for it, and beyond 4 only as far as its ions' full charges lead. Unpaired electrons are tried where one of those states has a level for them. A listed state needn't be the defect's stable one anywhere in the gap, and at a high charge may include carriers that the host traps beside it. The supercell has 48 atoms, and its images lie 10.6 Å apart. There, at one mean-value k-point, away from Γ, VASP relaxed 118 defect structures with PBEsol, and then, with r²SCAN, each defect's best at each charge that it held. A relaxation stops, often at its first step in the second functional, once it is predicted to gain under 4 meV more in the first or 8 meV in the second, and that gain is counted. One that runs out of steps may have up to 50 meV left. The size correction (after Kumagai and Oba) uses a static permittivity of 10.0.", "Aligned by the mean electrostatic potential, HSE06's valence-band top lies 0.25 eV below r²SCAN's, and its conduction-band bottom 0.17 eV above r²SCAN's, whose gap is 2.00 eV with the supercell's settings. The chemical potentials are bounded by the crystal's competing phases, calculated in our DFT code with r²SCAN at 0 K. Any lower form of its own formula is ignored. These energies put the crystal 1 meV per atom above its competing phases of other formulas, which is within the functional's error, so it is taken as level with them, which narrows the chemical potentials' range or fixes them.", "p-type limit: 0.35 eV, counted from the valence-band top into the gap. With the Fermi level there, Al on Zn (+) costs nothing. This is with chemical potentials, counted from the elements at 0 K, of −0.22 eV for Zn, −1.03 eV for Al, −0.23 eV for As and −1.48 eV for Se, in equilibrium with solid AlAs from the Materials Project, solid ZnSe from the Materials Project, solid Zn₃As₂ from the Materials Project and solid ZnAs₂ from the Materials Project.", "In that growth, with the Fermi level at the valence-band top, the formation energies, in the order in which the donors would pin it, are −0.35 eV for Al on Zn (+), −0.26 eV for Se on As (+), 0.05 eV for interstitial Zn (2+), 0.38 eV for As on Al (2+), 0.87 eV for interstitial Al (3+), 0.60 eV for the Se vacancy (2+), 1.19 eV for Zn on Se (2+), 1.97 eV for the As vacancy (3+), 2.25 eV for Al on Se (3+), 3.04 eV for Al on Se (4+, spin 1/2), 3.94 eV for Al on Se (5+), 2.47 eV for interstitial As (3+), 2.58 eV for Zn on As (3+), 2.62 eV for As on Zn (3+), 1.97 eV for interstitial Al (2+, spin 1/2), 1.02 eV for As on Al (+, spin 1/2), 2.08 eV for As on Zn (2+, spin 1/2), 3.45 eV for Se on Al (3+), 2.61 eV for Zn on As (2+, spin 1/2), 2.63 eV for the As vacancy (2+, spin 1/2), 2.75 eV for interstitial As (2+, spin 1/2), 2.87 eV for Se on Al (2+, spin 1/2), 2.93 eV for Al on Se (2+, spin 1/2), 1.69 eV for interstitial Zn (+, spin 1/2), 1.76 eV for the Se vacancy (+, spin 1/2), 1.97 eV for As on Zn (+), 2.06 eV for Zn on Se (+, spin 1/2), 4.24 eV for Se on Zn (2+), 2.73 eV for interstitial As (+), 2.97 eV for Se on Al (+), 3.04 eV for the As vacancy (+), 3.20 eV for Zn on As (+), 3.52 eV for Al on Se (+) and 4.11 eV for Se on Zn (+, spin 1/2). Where a defect costs more at a greater charge, by these energies it never takes that charge with the Fermi level in the gap. Al on Zn (+) has 1 As at 2.43 Å and 3 Se at 2.43 Å, where Zn had 1 As at 2.42 Å and 3 Se at 2.49 Å.", "n-type limit: 0.47 eV, counted from the conduction-band bottom into the gap. With the Fermi level there, As on Se (−) costs nothing. This is with chemical potentials, counted from the elements at 0 K, of 0.00 eV for Zn, −0.07 eV for Al, −1.19 eV for As and −1.70 eV for Se, in equilibrium with elemental Zn, solid AlAs from the Materials Project, solid ZnSe from the Materials Project and solid ZnAl₂Se₄ from the Materials Project.", "In that growth, with the Fermi level at the conduction-band bottom, the formation energies, in the order in which the acceptors would pin it, are −0.47 eV for As on Se (−), −0.39 eV for Zn on Al (−), −0.33 eV for the Zn vacancy (2−), 1.05 eV for the Al vacancy (3−), 1.35 eV for the Se vacancy (2−), 2.03 eV for the Se vacancy (3−, spin 1/2), 2.82 eV for the As vacancy (4−, spin 1/2), 2.13 eV for the As vacancy (3−), 1.44 eV for Al on As (2−), 2.17 eV for Zn on As (3−), 2.38 eV for Al on Se (3−), 1.74 eV for the Al vacancy (2−, spin 1/2), 2.73 eV for Zn on Se (3−, spin 1/2), 3.66 eV for Zn on Se (4−), 1.86 eV for Zn on Se (2−), 1.88 eV for Zn on As (2−, spin 1/2), 2.04 eV for Al on Se (2−, spin 1/2), 2.14 eV for the As vacancy (2−, spin 1/2), 5.28 eV for interstitial As (3−), 3.77 eV for interstitial Se (2−), 1.93 eV for the Se vacancy (−, spin 1/2), 1.96 eV for Al on As (−, spin 1/2), 2.05 eV for Zn on Se (−, spin 1/2), 2.09 eV for the As vacancy (−), 2.19 eV for Zn on As (−), 2.35 eV for Al on Se (−, spin 1), 4.99 eV for interstitial As (2−, spin 1/2), 3.66 eV for interstitial As (−) and 4.47 eV for interstitial Se (−, spin 1/2). Where a defect costs more at a greater charge, by these energies it never takes that charge with the Fermi level in the gap. As on Se (−) has 3 Zn at 2.39 Å and 1 Al at 2.39 Å, where Se had 1 Al at 2.44 Å and 3 Zn at 2.49 Å.", "HSE06 often falls short in a gap this wide. DD-RSH-CAM, a hybrid whose exact exchange follows the crystal's screening in r²SCAN, puts the band edges 2.8 eV apart, by our DFT code and without spin–orbit coupling. With its edges in place of HSE06's, the same defects would give a p-type limit of 0.46 eV and an n-type limit of 0.78 eV. In our tests on four oxides and nitrides, published n-type limits lay within about 0.2 eV of DD-RSH-CAM's, and three p-type ones between the two hybrids'.", "Se on Zn (4+), Se on Zn (3+), Zn on Se (4+), Zn on Se (3+), Zn on As (5+) and Zn on As (4+) are left out, since each doesn't hold that charge here, and takes electrons from the valence band or from distant atoms. Whether a defect holds a charge was tested only in PBEsol or r²SCAN, so a state that is left out might be held with the Fermi level between r²SCAN's band edge and HSE06's."]}, "run_times": {"this_property": ["Our DFT code, r²SCAN single point (4 atoms, 108 k-points): 3 s on 4 vCPUs (AMD EPYC 9R45).", "Our DFT code, HSE06 single point (4 atoms, 108 k-points): 9 s on 16 vCPUs (AMD EPYC).", "Our DFT code, r²SCAN single point with band energies (4 atoms, 196 k-points, bands at 4 k-points): 8 s on 4 vCPUs (AMD EPYC).", "Our DFT code, r²SCAN DFPT Γ-point phonons, permittivity and Born charges with their ground state (4 atoms, 196 k-points, further k-points of its own for the field's response): 57 s on 4 vCPUs (Intel Xeon 6975P-C).", "pydefect, finite-size charge corrections, 182 runs: 2 to 3 s each on 4 vCPUs, summing to 7.1 min.", "Our DFT code, r²SCAN DFPT permittivity and Born charges with their ground state (4 atoms, 196 k-points, further k-points of its own for the field's response): 26 s on 4 vCPUs (Intel Xeon 6975P-C).", "Our DFT code, RPA@r²SCAN dielectric matrix at one q-point with its ground state (4 atoms, 4 k-points, 818 empty bands, 150 eV screening cutoff): 7 s on 4 vCPUs (AMD EPYC).", "Our DFT code, DD-RSH-CAM single point (4 atoms, 108 k-points): 12 s on 16 vCPUs (AMD EPYC).", "Its runs, timed or not, include those on the perfect crystal, and any on an element, but not those behind its hull of competing phases."]}}